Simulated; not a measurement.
{"formula": "HfCuAl", "space_group": "P-62m", "property": "relaxed structure and formation energy", "method": {"name": "r²SCAN", "program": "dft", "known_error": "On alloys and other crystals with few anions or none in our tests, it missed measured formation enthalpies by 0.05 eV per atom and volumes by 1.5% on average. Its competing phases and elements may have used any of our builds. Put on one zero, their energies agreed within 0.13 meV per atom in nine of ten, but about one magnetic run in fifty ended in another state."}, "notes": ["A learned potential took the relaxation's first steps, and DFT finished it. No distortion of lower symmetry was looked for, except any that an order of spins or orbitals brings, so the crystal may be unstable against one.", "The values with spin–orbit coupling rest on a further run, with no atom moved. All the others leave it out.", "The hull is built from a list of measured and predicted phases of these elements, in the same method. Most of those were relaxed by a learned potential and then loosely by DFT, which in a few left the potential's cell as it was.", "In our tests the cohesive energies of 22 transition metals missed by 0.4 eV per atom on average, and a compound carries its elements' errors in proportion.", "The states at the Fermi level are averaged over about 0.1 eV.", "A label such as Cu1 counts that element's sites, in the structure's order.", "The formation energy is relative to hcp Hf, fcc Cu and fcc Al."], "structure": {"cell": {"a": 6.495, "c": 3.954}, "sites": [["Hf", "3f", 0.42, 0, 0], ["Cu", "1a", 0, 0, 0], ["Cu", "2d", "1/3", "2/3", 0.5], ["Al", "3g", 0.7536, 0, 0.5]], "relaxed_in": "r²SCAN", "before_relaxation": {"source": "a calculated one from the Alexandria database", "space_group": "P-62m", "cell": {"a": 6.537, "c": 3.976}, "sites": [["Hf", "3f", 0.4197, 0, 0], ["Cu", "1a", 0, 0, 0], ["Cu", "2d", "1/3", "2/3", 0.5], ["Al", "3g", 0.7532, 0, 0.5]]}}, "values": {"formation_energy_eV_per_atom": -0.441, "energy_above_hull_meV_per_atom": 0, "cohesive_energy_eV_per_atom": 5.06, "band_gap_eV": 0.0, "states_at_fermi_level_per_eV_per_atom": 0.28, "unenhanced_sommerfeld_coefficient_mJ_per_K2_per_mol_of_atoms": 0.66, "density_g_per_cm3": 9.28, "volume_Å3_per_atom": 16.05, "magnetic_order": "none", "formation_energy_with_spin_orbit_eV_per_atom": -0.442, "band_gap_with_spin_orbit_eV": 0.0, "states_at_fermi_level_with_spin_orbit_per_eV_per_atom": 0.28, "dimensions_of_bonding": 3, "is_polar": false, "nearest_neighbours_Å": {"Cu–Al": 2.5, "Hf–Cu": 2.73}, "neighbours": {"Hf": "5 Cu (1 at 2.73 and 4 at 2.77 Å), 6 Al (2 at 2.93 and 4 at 3.09 Å) and 4 Hf at 3.37 Å", "Cu1": "6 Al at 2.54 Å and 3 Hf at 2.73 Å", "Cu2": "3 Al at 2.50 Å and 6 Hf at 2.77 Å", "Al": "4 Cu (2 at 2.50 and 2 at 2.54 Å), 2 Al at 2.77 Å and 6 Hf (2 at 2.93 and 4 at 3.09 Å)"}, "shortest_distances_of_other_pairs_Å": {"Cu–Cu": 3.75}, "lowest_mixture_of_other_formulas": [{"formula": "Hf6Cu16Al7", "space_group": "Fm-3m", "share_of_atoms": 0.562, "formation_energy_eV_per_atom": -0.364, "structure_is_by_analogy": true}, {"formula": "Hf4Al3", "space_group": "P6/mmm", "share_of_atoms": 0.298, "formation_energy_eV_per_atom": -0.446, "structure_is_from": "the Materials Project"}, {"formula": "Hf2CuAl3", "space_group": "R-3m", "share_of_atoms": 0.14, "formation_energy_eV_per_atom": -0.502, "structure_is_from": "the Materials Project"}], "energy_above_that_mixture_meV_per_atom": -34}, "notes_on_the_results": {"notes": ["Another structure of this formula, one built by analogy with a form of ZrCuAl, in space group Imma, lies 38 meV per atom above the crystal.", "The relaxed crystal is itself among the listed phases, one from Alexandria.", "No lower state came from starting with parallel spins.", "It has no gap, as the valence and conduction bands overlap, by at least 0.56 eV.", "With spin–orbit coupling it has no gap, as the valence and conduction bands overlap by at least 0.63 eV. Without it there is none, as they overlap by at least 0.56 eV. The two overlaps come from different k-points, so a change in them needn't all be the coupling's."]}, "run_times": {"relaxation_and_ground_state": ["The learned potential PET-MAD, first guess at the structure, which DFT may not use (9 atoms): 11 s on 4 vCPUs (AMD EPYC).", "r²SCAN single point, 5 runs (9 atoms): from 11 s (96 k-points, spin-polarised) to 19 s (832 k-points) on 4 vCPUs (AMD EPYC), summing to 79 s.", "r²SCAN relaxation (9 atoms, 360 k-points, 7 steps): 26 s on 4 vCPUs (AMD EPYC).", "r²SCAN single point with band energies, 2 runs (9 atoms, 360 k-points): 15 s (bands at 12 k-points) and 34 s (bands at 144 k-points) on 4 vCPUs (AMD EPYC).", "r²SCAN single point with band energies (9 atoms, 360 k-points, bands at 429 k-points): 15 s on 16 vCPUs (AMD EPYC).", "r²SCAN single point with density of states (9 atoms, 200 k-points, 1,600-point k-mesh for the density of states): 22 s on 4 vCPUs (AMD EPYC).", "r²SCAN+SOC single point with density of states (9 atoms, 200 k-points, 1,600-point k-mesh for the density of states): 30 s on 16 vCPUs (AMD EPYC).", "r²SCAN+SOC single point with band energies (9 atoms, 200 k-points, bands at 11 k-points): 9 s on 16 vCPUs (AMD EPYC).", "Together these used 27 vCPU-minutes."]}}